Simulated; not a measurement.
{"film": "amorphous In–Ga oxide (In:Ga = 1:2)", "defect": "one added O", "series": "Added O atoms in amorphous In–Ga oxide (In:Ga = 1:2), from site to site", "method": "Plane-wave PAW DFT in our DFT code, at the one k-point (¼, ¼, ¼) and at the film's own fixed lattice. r²SCAN found the structures, with the middle of a smooth cutoff at 330 eV in the searches and then at 540 eV. HSE06, DD-PBE0 and HISS are single points at those structures, at 510 eV. DD-PBE0 has 1/ε∞ = 0.284 of exact exchange, by the film's calculated ε∞, and HISS is a double range-separated hybrid. An even number of electrons was relaxed without spin, and then tested for a lower magnetic state in r²SCAN, but in the hybrids only at a peroxide's saddles with a narrow gap. \"HSE06, relaxed\" is no single point, but has each structure converged again in HSE06. At each charge DFT relaxed starting structures about the site. Where a first round of those gave a form of the wanted sort, with an even number of electrons, a learned potential proposed more. The lowest form of that sort was taken, which needn't be the lowest in the cell. Where hops were searched, it then settled, step by step, into any lower minimum that it reaches with its charge kept, either over less than 0.2 eV or, if that minimum is no hop away, by a way no higher than its lowest hop. The film wasn't annealed about it. At −2 the added O is an oxide ion like the rest, and is taken to be the one that is left over when all O are matched to the perfect film's sites by the least movement. At 0 two O are bonded, as a peroxide. The first starts lay within about 3.5 Å of the chosen O, and were followed wherever they relaxed to. The charge −1, which has one hole within 4.2 Å of the added O, was searched from their forms. A single hole counts as trapped if two atoms have at least 0.45 of its spin in r²SCAN, by Hirshfeld's moments. r²SCAN tends to spread a hole, and to distort the film too little about it. It may find none where a hybrid would, and the hybrids' single points may bind one too weakly. That, or a missed form, would make the correlation energy U too low. So a hole was also relaxed in HSE06 directly, with the metals pushed back from one O near the defect, and the spin set there. It began from r²SCAN's lowest minimum, or from the form with no hole, and r²SCAN's starts may include its result. In \"HSE06, relaxed\", levels and comparisons between sites take the lower of the two forms, unless that hole went over 4.2 Å away. Where it's over 0.1 eV the lower, those comparisons leave out the other methods' values that involve this charge, as a film's means always do. They leave out those values in every method where HSE06's hole didn't stay at the defect, and r²SCAN's lies over 0.2 eV above one that spread or went elsewhere. A formation energy has the Fermi level at the same method's conduction edge, counts O from ½O₂ at rest, and has Kumagai and Oba's correction for a charge's images. A level (q/q′) is the Fermi level at which those charges' lowest forms tie. Unless they say otherwise, levels are counted from the same method's conduction edge in the perfect cell, with its atoms at rest, so a positive one is in the band. The valence edge is that cell's highest filled level, and a level under it means that the holes would rather be in the band. Two charges' forms may lie at different places, and what is calculated from both then includes the energy of that move. The edges are from a 2×2×2 mesh through Γ. Electrons that spread over more than a quarter of the atoms are the band's, and give no value. Atoms' charges and spins, lengths and harmonic wavenumbers are r²SCAN's, the last with all but the defect's own atoms held. A free energy adds the ideal gases, those atoms' modes and an O₂'s spin states, less the chosen O's three modes for each O of the film that those atoms include or replace, and no other change in the film's vibrations or edges. To see whether the glass itself had relaxed, each of r²SCAN's forms was undone and relaxed, which can miss a gain. A form one hop away wasn't, and may include one. It's the end of a hop that was recorded, and others may end lower. In, Ga and Zn count as bonded to O, F or N within 2.65, 2.35 and 2.5 Å, and to Cl within 0.35 more. Two anions are bonded within 2.1 Å, or 2.3 with Cl. A metal's count of O leaves out an added O₂. Its bond to O is broken or made if it passes that length by 0.15 Å on both sides. Coordinates are in Å from the middle of the defect's anions, or from the O that has most of a lone hole, as are a form's distances to the chosen site and to other forms. The film's change leaves out any atom that is added or taken out, with its bonds.", "film's_making": "The film is modelled by 8 cubic, periodic and stoichiometric cells of 180 atoms, with no surface and no hydrogen of their own. A learned potential cooled each from a melt, at 10 K/ps from 1,900 to 700 K, at no pressure. r²SCAN relaxed the cells to zero pressure, though a cube keeps a shear stress of about 1 GPa, and aged them: it put a vacancy (neutral, and +2) or a proton at each O, or a hydride beside each metal atom, relaxed, undid that and relaxed again, and kept any form that was over 0.04 eV lower with no O–O or metal–metal bond. A wider search can still find lower ones. A sputtered or ALD film isn't made so, and its structure may differ.", "known_errors": "At 30 sites of ten such defects in three compositions, r²SCAN's search was repeated with up to twice the starts and other random shakes. Of their 55 forms, 51 kept their energy within 0.05 eV. The other four differed by 0.3 to 0.5 eV (20 to 35% of r²SCAN's mean gap), two each way, so a search can miss a lower form. In cells four times as large, relaxed again in r²SCAN at the lower cutoff and with no new search, 55 formation energies moved by 0.13 eV, and 39 levels by 0.12 (root mean squares; both about 9% of that gap). Those of charged added O, of two holes and of two trapped electrons moved by up to 0.5. At the same structures, 16 r²SCAN levels differed in VASP by 0.04 eV, and 47 formation energies by 0.08 (root mean squares; 3 and 6% of that gap). From each method's conduction edge, 27 two-electron levels of added O, and of N, F or Cl in an O's place, lay on average 0.60 eV higher in r²SCAN than in the RPA with G₀W₀'s edge, and 0.42 higher in HSE06 (20 and 14% of G₀W₀'s gap). DD-PBE0's and HISS's differed from the RPA's by 2 and 4% of it (root mean squares).", "lab_check": "No energy or level of this defect in an amorphous film was compared with a measurement, so those and their trends with composition are unchecked. We found no sound measured energy of a peroxide of In, Ga or Zn. In crystals, the enthalpies of making Li₂O₂, SrO₂ and BaO₂ from their metals' oxides and O₂ were compared with measured ones, at 298 K and with r²SCAN's harmonic modes. HSE06's were too high by 0.29 eV for each added O (a root mean square; 49% of their size), which misses our bar of 0.2 eV, DD-PBE0's by 49%, HISS's by 41% and r²SCAN's by 27%. HSE06's changes between metals were off by 17% of the measured changes, within our bar of 50%. HSE06's gap of amorphous InGaZnO₄ is 21% under measured ones, and DD-PBE0's and HISS's are 8 to 9% over.", "cell": {"atoms": "In24 Ga48 O108", "side_Å": 13.1, "film's_density_g/cm³": 5.82}, "site": "cell 4, site 93, an O that was chosen at random, apart from its cell's others", "cell's_gap_eV": {"r²SCAN": 1.86, "HSE06": 2.96, "DD-PBE0": 4.0, "HISS": 3.95, "HSE06, relaxed": 3.01}, "calculated_static_permittivity_in_the_correction": 12.8, "charges": [{"charge": "0", "starting_structures": "48", "it_is": "a peroxide ion", "bonds": ["O–O at 1.458 Å"], "its_anions": [{"atom": "O", "its_metals_(and_how_many_O_each_has)": "Ga at 1.90 Å (4 O), Ga at 1.97 Å (5 O)", "Bader_charge_e": -0.76}, {"atom": "O", "its_metals_(and_how_many_O_each_has)": "In at 2.15 Å (5 O), In at 2.26 Å (5 O)", "Bader_charge_e": -0.64}], "from_the_chosen_site_Å": 3.02, "film's_change": {"furthest_move": "In by 0.68 Å", "move_over_0.5_Å": "1 In", "bonds_broken": "3 In–O and 1 Ga–O"}, "atoms_within_3.5_Å_xyz": "O 0.71 0.17 0.02; O -0.71 -0.17 -0.02; Ga 0.97 2.04 -0.22; Ga 1.82 -0.89 1.26; In -1.49 -0.92 1.84; In -1.53 0.89 -1.83; O 0.04 -0.15 -2.76; O -0.67 1.94 1.87; O -0.52 2.55 -1.10; O 0.54 -0.92 2.65; O 2.71 -1.32 -0.42; In 2.16 -0.36 -2.41; O 2.10 1.89 -1.73; O -3.04 0.34 1.28; O 0.33 -3.33 -0.95", "its_own_atoms'_wavenumbers_cm⁻¹": [923, 606, 486, 326, 277, 219], "formation_energy_eV": {"r²SCAN": 1.0, "HSE06": 1.14, "DD-PBE0": 1.12, "HISS": 0.99, "HSE06, relaxed": 1.13}, "to_add_for_a_free_energy_eV": {"against": "0.2 bar of O₂"}}, {"charge": "−1", "starting_structures": "9", "its_anions": [{"atom": "O", "its_metals_(and_how_many_O_each_has)": "Ga at 1.84 Å (5 O), Ga at 1.93 Å (5 O), Ga at 1.94 Å (5 O)", "Bader_charge_e": -1.31}], "atoms_with_at_least_0.1_of_the_hole's_spin": [{"atom": "O", "its_metals_(and_how_many_O_each_has)": "Ga at 1.86 Å (4 O), Ga at 2.08 Å (5 O), Ga at 2.14 Å (5 O)", "Bader_charge_e": -0.94, "spin": 0.61, "is_the_defect's_own_atom": false}, {"atom": "O", "its_metals_(and_how_many_O_each_has)": "Ga at 1.88 Å (5 O), Ga at 1.89 Å (5 O), Ga at 2.00 Å (5 O)", "Bader_charge_e": -1.22, "spin": 0.17, "from_the_first_Å": 2.32, "is_the_defect's_own_atom": false}, {"atom": "O", "its_metals_(and_how_many_O_each_has)": "Ga at 1.84 Å (5 O), Ga at 1.99 Å (6 O), In at 2.10 Å (5 O)", "Bader_charge_e": -1.24, "spin": 0.12, "from_the_first_Å": 2.6, "is_the_defect's_own_atom": false}], "from_the_chosen_site_Å": 5.2, "film's_change": {"furthest_move": "O by 0.76 Å", "move_over_0.5_Å": "1 O", "bonds_broken": "1 Ga–O"}, "atoms_within_3.5_Å_xyz": "O 0.00 0.00 0.00; Ga 0.18 1.84 -0.01; Ga -1.77 -0.53 -0.56; Ga 1.09 -1.12 -1.14; O -0.66 -1.08 -2.09; O 1.98 -1.68 0.50; O -0.96 2.09 1.40; O -2.36 -0.57 1.19; O 2.26 0.37 -1.64; O -0.30 2.08 -1.90; Ga 2.39 -0.44 1.83; O 1.99 2.35 0.18; O 1.43 0.94 2.62; O -0.86 -2.74 1.34; O -2.94 1.15 -0.85; Ga -1.54 -1.47 2.62; Ga -2.60 1.16 1.92", "formation_energy_eV": {"r²SCAN": -0.09, "HSE06": 0.25, "DD-PBE0": -0.17, "HISS": -0.07, "HSE06, relaxed": 0.16}, "of_which_the_images'_correction_in_r²SCAN_eV": 0.1, "the_hole_as_it_relaxed_in_HSE06_directly,_with_that_method's_lengths_and_spins": {"its_anions": [{"atom": "O", "its_metals_(and_how_many_O_each_has)": "Ga at 1.84 Å (5 O), Ga at 1.92 Å (5 O), Ga at 1.93 Å (5 O)"}], "atoms_with_at_least_0.1_of_the_hole's_spin": [{"atom": "O", "its_metals_(and_how_many_O_each_has)": "Ga at 1.88 Å (4 O), Ga at 2.16 Å (5 O), Ga at 2.21 Å (5 O)", "spin": 0.77, "is_the_defect's_own_atom": false}], "from_the_chosen_site_Å": 5.2, "from_the_other_charges'_forms_Å": {"0": 5.5, "−2": 0.1}, "film's_change": {"furthest_move": "O by 0.71 Å", "move_over_0.5_Å": "1 O", "bonds_broken": "2 Ga–O"}, "formation_energy_eV": {"HSE06, relaxed": 0.16}}}, {"charge": "−2", "starting_structures": "57", "it_is": "an oxide ion", "its_anions": [{"atom": "O", "its_metals_(and_how_many_O_each_has)": "Ga at 1.88 Å (5 O), Ga at 1.92 Å (5 O), Ga at 1.92 Å (5 O)", "Bader_charge_e": -1.31}], "from_the_chosen_site_Å": 5.26, "film's_change": {"furthest_move": "O by 0.72 Å", "move_over_0.5_Å": "1 O", "bonds_broken": "1 Ga–O", "bonds_made": "1 In–O"}, "atoms_within_3.5_Å_xyz": "O 0.00 0.00 0.00; Ga 0.23 1.86 -0.04; Ga -1.76 -0.55 -0.53; Ga 1.08 -1.15 -1.10; O -0.66 -1.17 -2.05; O -0.95 2.06 1.41; O 1.96 -1.73 0.54; O -2.34 -0.61 1.22; O -0.34 1.95 -1.93; O 2.29 0.29 -1.64; O 2.07 2.12 0.37; Ga 2.40 -0.50 1.87; O 1.42 0.82 2.73; O -0.86 -2.79 1.39; O -2.95 1.11 -0.82; Ga -2.55 1.12 1.95; Ga -1.55 -1.52 2.66", "its_own_atoms'_wavenumbers_cm⁻¹": [626, 521, 390], "highest_filled_Kohn–Sham_level,_where_it's_over_the_valence_edge_and_lies_at_the_defect,_from_the_conduction_edge_eV": {"r²SCAN": -1.15, "HSE06": -2.25, "DD-PBE0": -3.29, "HISS": -3.26, "HSE06, relaxed": -2.31}, "formation_energy_eV": {"r²SCAN": -1.27, "HSE06": -1.36, "DD-PBE0": -2.24, "HISS": -2.2, "HSE06, relaxed": -1.45}, "of_which_the_images'_correction_in_r²SCAN_eV": 0.42, "to_add_for_a_free_energy_eV": {"against": "0.2 bar of O₂", "100 °C": 0.41, "250 °C": 0.56}}], "between_the_charges'_forms_in_r²SCAN_Å": {"0 and −1": 5.5, "0 and −2": 5.5, "−1 and −2": 0.1}, "levels_from_the_conduction_edge_eV": {"(0/−2)": {"r²SCAN": -1.14, "HSE06": -1.25, "DD-PBE0": -1.68, "HISS": -1.59, "HSE06, relaxed": -1.29}, "(0/−1)": {"r²SCAN": -1.1, "HSE06": -0.89, "DD-PBE0": -1.29, "HISS": -1.06, "HSE06, relaxed": -0.97}, "(−1/−2)": {"r²SCAN": -1.18, "HSE06": -1.61, "DD-PBE0": -2.07, "HISS": -2.13, "HSE06, relaxed": -1.61}}, "those_levels_over_the_valence_edge_eV": {"(0/−2)": {"r²SCAN": 0.72, "HSE06": 1.71, "DD-PBE0": 2.32, "HISS": 2.36, "HSE06, relaxed": 1.72}, "(0/−1)": {"r²SCAN": 0.77, "HSE06": 2.07, "DD-PBE0": 2.71, "HISS": 2.9, "HSE06, relaxed": 2.04}, "(−1/−2)": {"r²SCAN": 0.68, "HSE06": 1.35, "DD-PBE0": 1.93, "HISS": 1.82, "HSE06, relaxed": 1.39}}, "correlation_energy_U,_the_second_electron's_level_less_the_first's_eV": {"r²SCAN": -0.08, "HSE06": -0.71, "DD-PBE0": -0.78, "HISS": -1.08, "HSE06, relaxed": -0.64}, "stablest_of_these_charges_at_the_conduction_edge,_before_any_hop": {"r²SCAN": "−2", "HSE06": "−2", "DD-PBE0": "−2", "HISS": "−2", "HSE06, relaxed": "−2"}, "those_methods_agree_on_it": true, "note_on_the_runs": "A run of rough relaxations has up to four, with the time of all and the steps of the longest.", "run_times": ["rough r²SCAN relaxations of a search, in our DFT code, 42 runs (180 to 181 atoms): 114 to 2,188 s each on 4 vCPUs (AMD EPYC, Intel Xeon).", "relaxations with a learned potential, and not DFT, 2 runs (181 atoms): 9 to 10 s each on one shared H100.", "r²SCAN relaxation and single point, in our DFT code, 3 runs (181 atoms): 447 to 578 s each on 8 vCPUs (AMD EPYC, Intel Xeon).", "single points in HSE06, DD-PBE0, HISS, with the search for lower states, in our DFT code, 3 runs (181 atoms): 40 to 97 s each on one H100.", "HSE06 relaxation and single point, in our DFT code, 4 runs (181 atoms): 22 to 56 s each on one H100.", "r²SCAN force constants by finite differences, in our DFT code, 3 runs (180 to 181 atoms): 504 to 693 s each on 8 vCPUs (AMD EPYC, Intel Xeon).", "the molecule O₂ in each method, in our DFT code (2 atoms): 44 s on one H200.", "rough r²SCAN relaxations of a search, in our DFT code (180 atoms): 8 s on one H200.", "r²SCAN relaxation and single point, in our DFT code (180 atoms): 12 s on one H200.", "single points in HSE06, DD-PBE0, HISS, with the search for lower states, in our DFT code (180 atoms): 38 s on one H200.", "HSE06 relaxation and single point, in our DFT code (180 atoms): 19 s on one H200.", "single points in r²SCAN, HSE06, DD-PBE0, HISS, with the search for lower states, in our DFT code (180 atoms): 125 s on one H200.", "single points in HSE06, with the search for lower states, in our DFT code (180 atoms): 38 s on one H200."]}